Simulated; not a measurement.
{"formula": "BiIn2Se4", "space_group": "P4/nnc", "property": "relaxed structure and formation energy", "method": {"name": "r²SCAN+rVV10", "program": "dft", "known_error": "On compounds with a large volume per atom in our tests, it missed measured formation enthalpies by 0.06 eV per atom and volumes by 1.7% on average. Its competing phases and elements may have used one too. Put on one zero, their energies agreed within 0.13 meV per atom in nine of ten, but about one magnetic run in fifty ended in another state."}, "notes": ["A learned potential took the relaxation's first steps, and DFT finished it. No distortion of lower symmetry was looked for, except any that an order of spins or orbitals brings, so the crystal may be unstable against one.", "The values with spin–orbit coupling rest on a further run, with no atom moved. All the others leave it out. In our tests on four compounds of Pb, formation energies lay 0.12 eV per atom below measured enthalpies on average without the coupling, and 0.03 below with it.", "The hull is built from a list of measured and predicted phases of these elements, in the same method. Most of those were relaxed by a learned potential and then loosely by DFT, which in a few left the potential's cell as it was.", "Without spin–orbit coupling, which lowers free atoms of Tl, Pb, Bi and Po, the cohesive energy is too high.", "A label such as In1 counts that element's sites, in the structure's order.", "The formation energy is relative to rhombohedral Bi, fcc In and trigonal Se.", "Our list of phases has no other structure of this formula, so none was compared.", "Without spin–orbit coupling, the gap in r²SCAN+rVV10 of a compound of Pb, Bi or Po can be far wider than the real one, as it is in PbTe and Bi₂Te₃.", "With spin–orbit coupling a gap in r²SCAN+rVV10 is usually too narrow, so it needn't be nearer the real one than the gap without."], "caution": "Some of these results are doubtful; see the notes after them.", "structure": {"origin_choice": 2, "cell": {"a": 7.837, "c": 13.611}, "sites": [["Bi", "4e", 0.25, 0.25, 0.1322], ["In", "4c", 0.25, 0.75, 0.75], ["In", "4d", 0.25, 0.75, 0], ["Se", "16k", 0.064, 0.5789, 0.1257]], "relaxed_in": "r²SCAN+rVV10", "before_relaxation": {"source": "a guess, made by putting other elements into another crystal's structure, and relaxing or resizing it with learned potentials", "space_group": "P4/nnc", "origin_choice": 2, "cell": {"a": 8.057, "c": 13.591}, "sites": [["Bi", "4e", 0.25, 0.25, 0.1319], ["In", "4c", 0.25, 0.75, 0.75], ["In", "4d", 0.25, 0.75, 0], ["Se", "16k", 0.0755, 0.576, 0.1257]]}}, "values": {"formation_energy_eV_per_atom": -0.594, "energy_above_hull_meV_per_atom": 0, "cohesive_energy_eV_per_atom": 3.26, "band_gap_eV": 1.95, "gap_is_direct": false, "least_direct_gap_eV": 2.06, "density_g_per_cm3": 6.0, "volume_Å3_per_atom": 29.85, "magnetic_order": "none", "formation_energy_with_spin_orbit_eV_per_atom": -0.567, "band_gap_with_spin_orbit_eV": 1.49, "least_direct_gap_with_spin_orbit_eV": 1.7, "dimensions_of_bonding": 3, "is_polar": false, "nearest_neighbours_Å": {"In–Se": 2.6, "Bi–Se": 2.96}, "neighbours": {"Bi": "4 Se at 2.96 Å and 1 Bi at 3.21 Å [BiSe₄, flat, with angles of 90 and 177°]", "In1": "4 Se at 2.60 Å [InSe₄ tetrahedron, angles 99 to 118°]", "In2": "4 Se at 2.62 Å [InSe₄ tetrahedron, angles 98 to 115°]", "Se": "2 In at 2.60 and 2.62 Å (81° apart) and 1 Bi at 2.96 Å"}, "shortest_distances_of_other_pairs_Å": {"In–In": 3.4}, "lowest_mixture_of_other_formulas": [{"formula": "In2Se3", "space_group": "I4_1/amd", "share_of_atoms": 0.625, "formation_energy_eV_per_atom": -0.674, "structure_is_by_analogy": true}, {"formula": "Bi2Se3", "space_group": "R-3m", "share_of_atoms": 0.268, "formation_energy_eV_per_atom": -0.439, "structure_is_from": "the Materials Project"}, {"formula": "BiInSe", "space_group": "Pnma", "share_of_atoms": 0.107, "formation_energy_eV_per_atom": -0.452, "structure_is_by_analogy": true}], "energy_above_that_mixture_meV_per_atom": -7}, "notes_on_the_results": {"notes": ["Through its 4 Se, Bi shares corners with 8 In. Through its 4 Se, each In shares edges with 2 In, and corners with 4 Bi.", "The relaxed crystal is itself among the listed phases, one built by analogy with a form of BiGa₂Se₄.", "No moments survive from a start with parallel spins.", "The band gap is indirect, from A to a point near k = (0.18, 0.18, 0). The least direct gap lies at A. Here k is in the reciprocal axes of the conventional cell.", "Its band edges weren't searched for again with spin–orbit coupling, so its gap with that may be too wide."]}, "run_times": {"relaxation_and_ground_state": ["The learned potential PET-MAD, first guess at the structure, which DFT may not use (28 atoms): 13 s on 4 vCPUs (AMD EPYC).", "r²SCAN+rVV10 single point, 2 runs (28 atoms): 14 s (18 k-points, spin-polarised) and 14 s (75 k-points) on 16 vCPUs (AMD EPYC).", "r²SCAN+rVV10 single point (28 atoms, 8 k-points): 24 s on 4 vCPUs (AMD EPYC).", "r²SCAN+rVV10 relaxation (28 atoms, 18 k-points, 5 steps): 15 s on 16 vCPUs (AMD EPYC).", "r²SCAN+rVV10 single point with band energies, 3 runs (28 atoms, 18 k-points): from 15 s to 17 s (both of those: bands at 17 k-points) on 16 vCPUs (AMD EPYC), summing to 47 s.", "r²SCAN+rVV10+SOC single point with band energies (28 atoms, 8 k-points, bands at 9 k-points): 55 s on 16 vCPUs (Intel Xeon).", "Together these used 41 vCPU-minutes."]}}